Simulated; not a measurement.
{"formula": "Eu2GeS4", "space_group": "P2_1", "property": "refractive index and optical absorption", "method": {"name": "r²SCAN by independent particles, moved to HSE06's gap, without excitons, local fields, phonons or spin–orbit coupling", "program": "dft", "known_error": "We have no test on magnets, and in our tests on 54 other crystals with direct gaps over 1.2 eV, it missed the refractive index measured below the gap by 3% on average."}, "notes": ["The onsets share the error of HSE06's gap. In our tests on three rock-salt chalcogenides of divalent europium, HSE06's gap was 1 to 1.5 eV narrower than the measured one, and we have no test on its other compounds.", "Coordinates of k are in the reciprocal axes of the conventional cell.", "The remaining notes are on the crystal's structure and ground state.", "r²SCAN can make the volume of a compound of divalent Eu 5% too small.", "r²SCAN puts europium's filled 4f states too high, so the real gap may be much wider than r²SCAN's.", "r²SCAN can choose the wrong magnetic order, or give one to a crystal that really has none."], "caution": "Some of these results are doubtful; see the notes after them.", "values": {"refractive_index_at_long_wavelengths": 2.37, "electronic_permittivity": 5.6, "refractive_index_at_589_nm": 2.81, "refractive_index_at_589_nm_by_polarisation": {"along b": 2.68, "nearly perpendicular to the bc plane": 2.72, "at 9° from c": 3.03}, "birefringence_at_long_wavelengths": 0.136, "birefringence_at_589_nm": 0.341, "abbe_number": null, "onset_of_direct_absorption_at_1_per_μm_eV": 2.06, "onset_above_band_gap_eV": 0.03, "onset_of_direct_absorption_at_10_per_μm_eV": 2.35, "direct_absorption_at_589_nm_per_μm": 2.4, "efficiency_of_an_ideal_solar_cell_0.5_μm_thick_by_direct_absorption_percent": 21.2}, "structure": {"cell": {"a": 6.646, "b": 6.793, "c": 8.025, "beta": 107.98}, "sites": [["Eu", "2a", 0.2161, 0, 0.0519], ["Eu", "2a", 0.2605, 0.9899, 0.5655], ["Ge", "2a", 0.2344, 0.53, 0.8035], ["S", "2a", 0.011, 0.2647, 0.264], ["S", "2a", 0.0302, 0.2644, 0.7487], ["S", "2a", 0.4155, 0.5763, 0.0826], ["S", "2a", 0.4298, 0.5639, 0.6256]], "relaxed_in": "r²SCAN", "starting_structure": "a calculated one from the Materials Project"}, "ground_state": {"method": "r²SCAN", "program": "dft", "energy_above_hull_meV_per_atom": 0, "magnetic_order": "ferromagnetic"}, "notes_on_the_results": {"notes": ["Every transition is moved up by 1.68 eV, which makes the least direct gap 2.03 eV, as in HSE06. That is also its band gap.", "The transition across r²SCAN's least direct gap, at the zone-boundary point k = (0.5, 0, 0), is weak: its Kane energy 2|p|²/m is 0.09 eV, as a mean over polarisations. That is summed over the 3 transitions within about 0.03 eV of the lowest. No transition at that point up to 3.0 eV higher has a mean Kane energy of 1 eV.", "The polarisations' onsets lie close together: their spread, from where one reaches 1 per μm to where all do, is 0.06 eV.", "Up to 9 eV, the mean ε₂, smoothed, has peaks of 4.4 at 2.6 eV, 1.6 at 3.7 eV and 10 at 8.5 eV.", "Light of 589 nm lies above the direct gap, so the index there is the real part of a complex one, which we haven't tested and which can change fast with the wavelength. The mean index rises by 0.1474 from 656 to 486 nm, for an Abbe number of 12.3, which doesn't count, since the crystal absorbs at or near those wavelengths.", "Sunlight (AM1.5G) offers 13.9 mA/cm² above the band gap of 2.03 eV, of which a film 500 nm thick on a mirror, with no reflection at its front, absorbs 13.3. With only the radiative loss of a perfect absorber with that gap, a film's efficiency would be 21.2%. That is as uncertain as the absorption near the edge.", "The shift exceeds the gap that it corrects, so the strength of the absorption near the edge is uncertain. Where that absorption is strong, the index is uncertain too, even at long wavelengths. In a magnet one shift for all transitions is crude, and those within an ion's own shell, which colour many such crystals, are missing. r²SCAN misplaces the f levels of Eu, so the transitions from or to them are unreliable."]}, "run_times": {"this_property": ["HSE06 single point with band energies (14 atoms, 24 k-points, bands at 7 k-points, spin-polarised): 1.7 min on 16 vCPUs (AMD EPYC).", "r²SCAN single point with independent-particle optics, 2 runs (14 atoms, 120 k-points, spin-polarised): 91 s (1 k-point for the optics, 66 empty bands) and 15 min (112 empty bands) on 16 vCPUs (AMD EPYC).", "Together these used 4.9 vCPU-hours."]}}